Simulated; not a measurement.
{"material": "Nb on ZnSe(001)", "family": "semiconductors under one contact", "design": {"semiconductor": "ZnSe", "face": "(001)", "contact": "Nb"}, "name": "Nb on ZnSe(001)", "semiconductor": "ZnSe", "semiconductor_face": "(001)", "contact": "Nb", "contact_structure": "bcc", "contact_space_group": "Im-3m", "spin": "none, so any magnetic order is left out", "terminating_element": null, "segregated_element": null, "method": "Periodic cells of alternating semiconductor and contact, each with two interfaces and its own orientation of the contact, which takes the strain. The learned potential PET-MAD chose each cell's endings and arrangement. Our DFT code then relaxed all but the semiconductor's middle in r²SCAN (PAW, 480 eV). A barrier joins r²SCAN's Fermi level to the bulk's HSE06 band edges through the electrostatic potential in that middle, with spin–orbit coupling in the valence edge. It and the interface energy are means of the cell's two interfaces. The interface energy is against the bulk semiconductor and the strained contact, whose strain energy is the learned potential's, at the chemical potentials given, which are in the middle of any range that is left free, and against the pure element for any added atoms. That with no reservoir has each cell at the potentials that favour it least, of those that the two crystals allow. A relaxation has settled once its forces are under 0.12 eV/Å and the next step promises under 0.03 eV, or once they are under 0.35 eV/Å and two steps have gained under 0.03 eV.", "check_against_measurements": {"summary": "The calculated electron barriers were compared with 84 published values, for cleanly laid metals and a few silicides on 16 semiconductors, and their difference between two semiconductors under one contact was 0.42 eV off (root mean square), or 0.38 eV without two partly finished cases. Diamond, SiC, GaN and ZnO were then set aside, as their barriers had been 0.6 to 1.2 eV off in separate checks of changing the contact, and on the other eleven it was 0.30 eV off, against 0.58 eV for predicting none, with barriers that were 0.16 eV too low on average, and nearly 0.4 eV on ZnS, ZnTe and CdTe. The difference between two contacts on one III–V crystal was worse than predicting none, and so was that between two nitrides or other such compounds on Si or Ge. On Ge, counting a later comparison, six of the seven contacts that were calculated under 0.35 eV measure 0.49 to 0.60. The ordered alloys, InAs, GaSb, AlSb, AlP, BP, BAs, BeTe, CdSe, the polar faces of CdS, compound contacts on any of these but Si and Ge, hole barriers, interface energies and the effect of changing the face are unchecked.", "properties": {"electron barrier": {"bar": "missed, with an error in a change of 0.42 eV, against a bar of 0.40 and 1.50 for predicting no change, once two partly finished cases are counted", "least_change_taken_as_resolved": "0.45 eV"}}, "failed": {"a barrier's change between two contacts on one III–V crystal": "an error in a change of 0.22 eV, against a bar of 0.40 and 0.17 for predicting no change", "a barrier's change between two nitrides or other such compounds on Si or Ge": "an error in a change of 0.36 eV, against a bar of 0.40 and 0.26 for predicting no change"}}, "notes": ["every interface is clean and at 0 K; the search lets the outer 3 to 4 Å of each crystal mix, which for a reactive metal can take up most or all of the contact, as that may be only 11 Å thick", "the search is short and can miss the lowest arrangement, and the barriers have no image lowering or band bending", "the k-mesh is shifted to leave out the zone's centre, so states at a band's very edge aren't sampled; a negative barrier means that the Fermi level lies in the band, and its size is rough", "VASP supplied the band edges' small steps from the k-mesh to the true extrema, and the spin–orbit shift"], "caution": "Some of these results are doubtful; see the notes after them.", "electron_barrier_eV": 1.04, "hole_barrier_eV": 1.25, "hse06_band_gap_eV": 2.29, "interface_energy_J_per_m2": 0.32, "interface_energy_with_no_reservoir_J_per_m2": 1.05, "values_are": "means over the cells", "cells_without_a_result": 0, "barrier_standard_error_eV": 0.21, "barrier_standard_error_is": "from the difference between a cell's two interfaces", "chemical_potentials_against_the_elements_eV": {"Zn": -0.85, "Se": -0.85, "Nb": 0.0}, "cells": [{"contact_face": "(110)", "contact_strains_percent": [3.8, 0.4], "area_angstrom2": 80.3, "formula": "Nb60Se47Zn38", "electron_barrier_eV": 1.15, "hole_barrier_eV": 1.14, "interface_energy_J_per_m2": 0.15, "rough_electron_barriers_at_the_semiconductors_upper_and_lower_faces_from_the_field_in_its_middle_eV": [1.1, 1.2], "k_mesh": [6, 2, 1], "largest_force_eV_per_angstrom": 0.074, "relaxation_settled": true, "thickest_mixed_layer_angstrom": 0.0, "contact_atoms": 60, "contact_atoms_over_3.6_angstrom_from_the_semiconductors": 40, "structure_from_the_learned_potential": {"lattice_angstrom": [[4.007, 4.007, 0.0], [-12.022, 8.015, 0.0], [-3.568, 4.035, 38.549]], "species": ["Nb", "Nb", "Nb", "Nb", "Nb", "Nb", "Nb", "Nb", "Nb", "Nb", "Nb", "Nb", "Nb", "Nb", "Nb", "Nb", "Nb", "Nb", "Nb", "Nb", "Se", "Se", "Se", "Se", "Se", "Se", "Zn", "Zn", "Zn", "Zn", "Se", "Se", "Se", "Se", "Se", "Zn", "Zn", "Zn", "Zn", "Zn", "Se", "Se", "Se", "Se", "Se", "Zn", "Zn", "Zn", "Zn", "Zn", "Se", "Se", "Se", "Se", "Se", "Zn", "Zn", "Zn", "Zn", "Zn", "Se", "Se", "Se", "Se", "Se", "Zn", "Zn", "Zn", "Zn", "Zn", "Se", "Se", "Se", "Se", "Se", "Zn", "Zn", "Zn", "Zn", "Zn", "Se", "Se", "Se", "Se", "Se", "Zn", "Zn", "Zn", "Zn", "Zn", "Se", "Se", "Se", "Se", "Se", "Zn", "Zn", "Zn", "Zn", "Se", "Se", "Se", "Se", "Se", "Se", "Nb", "Nb", "Nb", "Nb", "Nb", "Nb", "Nb", "Nb", "Nb", "Nb", "Nb", "Nb", "Nb", "Nb", "Nb", "Nb", "Nb", "Nb", "Nb", "Nb", "Nb", "Nb", "Nb", "Nb", "Nb", "Nb", "Nb", "Nb", "Nb", "Nb", "Nb", "Nb", "Nb", "Nb", "Nb", "Nb", "Nb", "Nb", "Nb", "Nb"], "cartesian_positions_angstrom": [[-8.434, 9.203, -15.856], [0.264, -0.055, -15.851], [-9.272, 6.373, -15.814], [1.075, 2.763, -15.809], [-2.172, 1.549, -15.733], [-6.059, 7.562, -15.741], [-3.738, 5.937, -15.664], [-1.352, 4.346, -15.672], [-4.522, 3.16, -15.655], [-6.927, 4.746, -15.664], [-10.057, 8.605, -13.664], [-0.554, 1.976, -13.531], [-7.664, 7.118, -13.521], [-2.1, 6.576, -13.4], [-6.82, 9.89, -13.511], [2.712, 3.305, -13.483], [-4.503, 8.17, -13.358], [0.279, 4.844, -13.361], [-5.396, 5.352, -13.316], [-2.908, 3.809, -13.265], [-8.436, 9.047, -11.696], [0.449, 0.117, -11.716], [-0.966, 3.454, -11.518], [-4.349, 2.65, -11.453], [-7.362, 5.576, -11.504], [-3.815, 6.162, -11.462], [1.917, 4.912, -11.145], [-2.054, 6.013, -9.588], [-9.664, 9.801, -9.498], [-6.148, 6.02, -9.426], [2.039, 4.019, -8.782], [-6.02, 8.171, -8.59], [-2.067, 3.919, -8.499], [-9.963, 7.731, -8.52], [-2.002, 7.99, -8.258], [-11.924, 8.044, -7.149], [-0.025, 4.013, -7.203], [-7.984, 8.015, -7.102], [-4.166, 8.03, -7.034], [-3.902, 4.022, -6.952], [0.005, 2.022, -5.73], [-8.014, 6.028, -5.64], [-8.032, 10.047, -5.692], [0.022, 5.957, -5.672], [-4.017, 6.038, -5.617], [-6.011, 10.018, -4.25], [-2.004, 6.011, -4.25], [-6.011, 6.011, -4.25], [2.004, 2.004, -4.25], [-2.004, 2.004, -4.25], [-10.018, 8.014, -2.834], [-2.004, 8.014, -2.834], [-6.011, 8.014, -2.834], [2.004, 4.007, -2.834], [-2.004, 4.007, -2.834], [-4.007, 8.014, -1.417], [0.0, 4.007, -1.417], [-4.007, 4.007, -1.417], [-8.014, 8.014, -1.417], [0.0, 0.0, -1.417], [-8.014, 6.011, 0.0], [0.0, 6.011, 0.0], [-4.007, 6.011, 0.0], [-8.014, 10.018, 0.0], [0.0, 2.004, 0.0], [-2.004, 6.011, 1.417], [2.004, 2.004, 1.417], [-2.004, 2.004, 1.417], [-6.011, 6.011, 1.417], [-6.011, 10.018, 1.417], [-2.004, 8.014, 2.834], [2.004, 4.007, 2.834], [-2.004, 4.007, 2.834], [-6.011, 8.014, 2.834], [-10.018, 8.014, 2.834], [0.0, 4.007, 4.25], [-8.014, 8.014, 4.25], [0.0, 0.0, 4.25], [-4.007, 4.007, 4.25], [-4.007, 8.014, 4.25], [-0.031, 6.011, 5.65], [-7.975, 10.0, 5.669], [-0.004, 2.002, 5.641], [-4.044, 6.028, 5.693], [-8.023, 6.009, 5.714], [-2.024, 2.191, 7.002], [-10.008, 9.855, 6.994], [-6.011, 10.035, 7.158], [-2.034, 6.027, 7.114], [-6.036, 5.929, 7.165], [2.023, 4.008, 8.251], [-5.773, 3.973, 8.541], [-2.177, 4.029, 8.577], [-9.847, 8.001, 8.564], [-6.092, 8.046, 8.71], [-0.026, 4.05, 9.411], [-3.859, 7.975, 9.533], [-7.975, 12.062, 9.454], [-6.594, 8.224, 11.188], [-7.542, 5.721, 11.48], [-9.013, 9.244, 11.751], [-0.211, 0.466, 11.819], [-4.029, 6.421, 11.647], [0.305, 3.748, 11.78], [-4.692, 3.1, 11.857], [-4.869, 8.442, 13.407], [-5.702, 5.553, 13.407], [-7.272, 9.987, 13.523], [-8.073, 7.271, 13.524], [2.242, 3.456, 13.554], [-0.912, 2.355, 13.638], [-10.526, 8.705, 13.73], [-3.214, 4.07, 13.66], [-2.477, 6.823, 13.655], [-0.078, 5.314, 13.762], [-6.467, 7.791, 15.82], [-7.304, 5.034, 15.82], [-9.682, 6.562, 15.881], [-8.841, 9.366, 15.91], [0.691, 2.94, 15.912], [-0.119, 0.112, 15.946], [-4.123, 6.246, 15.877], [-4.861, 3.473, 15.919], [-2.471, 1.773, 15.95], [-1.69, 4.627, 15.956], [-0.87, 2.355, 18.193], [2.33, 3.533, 18.208], [-3.29, 4.03, 18.198], [-0.08, 5.196, 18.19], [-5.705, 5.631, 18.188], [-2.5, 6.846, 18.195], [-8.092, 7.172, 18.199], [-4.895, 8.404, 18.176], [-10.482, 8.743, 18.225], [-7.278, 9.962, 18.212], [-2.451, 1.775, 20.453], [0.76, 2.961, 20.495], [-4.903, 3.407, 20.467], [-1.671, 4.598, 20.443], [-7.317, 5.01, 20.537], [-4.107, 6.222, 20.496], [-9.698, 6.569, 20.547], [-6.507, 7.798, 20.547], [-0.047, 0.141, 20.531], [-8.887, 9.355, 20.539]]}, "structure_relaxed_in_r2scan": {"lattice_angstrom": [[4.007, 4.007, 0.0], [-12.022, 8.015, 0.0], [-3.527, 4.036, 38.46]], "species": ["Nb", "Nb", "Nb", "Nb", "Nb", "Nb", "Nb", "Nb", "Nb", "Nb", "Nb", "Nb", "Nb", "Nb", "Nb", "Nb", "Nb", "Nb", "Nb", "Nb", "Se", "Se", "Se", "Se", "Se", "Se", "Zn", "Zn", "Zn", "Zn", "Se", "Se", "Se", "Se", "Se", "Zn", "Zn", "Zn", "Zn", "Zn", "Se", "Se", "Se", "Se", "Se", "Zn", "Zn", "Zn", "Zn", "Zn", "Se", "Se", "Se", "Se", "Se", "Zn", "Zn", "Zn", "Zn", "Zn", "Se", "Se", "Se", "Se", "Se", "Zn", "Zn", "Zn", "Zn", "Zn", "Se", "Se", "Se", "Se", "Se", "Zn", "Zn", "Zn", "Zn", "Zn", "Se", "Se", "Se", "Se", "Se", "Zn", "Zn", "Zn", "Zn", "Zn", "Se", "Se", "Se", "Se", "Se", "Zn", "Zn", "Zn", "Zn", "Se", "Se", "Se", "Se", "Se", "Se", "Nb", "Nb", "Nb", "Nb", "Nb", "Nb", "Nb", "Nb", "Nb", "Nb", "Nb", "Nb", "Nb", "Nb", "Nb", "Nb", "Nb", "Nb", "Nb", "Nb", "Nb", "Nb", "Nb", "Nb", "Nb", "Nb", "Nb", "Nb", "Nb", "Nb", "Nb", "Nb", "Nb", "Nb", "Nb", "Nb", "Nb", "Nb", "Nb", "Nb"], "cartesian_positions_angstrom": [[-8.435, 9.214, -15.864], [0.304, -0.034, -15.847], [-9.268, 6.401, -15.796], [1.1, 2.758, -15.827], [-2.167, 1.535, -15.761], [-6.08, 7.568, -15.75], [-3.76, 5.926, -15.68], [-1.354, 4.346, -15.682], [-4.55, 3.151, -15.66], [-6.952, 4.736, -15.666], [-10.022, 8.643, -13.627], [-0.567, 1.986, -13.525], [-7.628, 7.123, -13.49], [-2.129, 6.548, -13.42], [-6.759, 9.899, -13.507], [2.68, 3.331, -13.518], [-4.522, 8.147, -13.338], [0.258, 4.843, -13.375], [-5.452, 5.334, -13.325], [-2.899, 3.8, -13.298], [-8.365, 9.025, -11.666], [0.445, 0.108, -11.713], [-0.969, 3.452, -11.504], [-4.412, 2.694, -11.477], [-7.427, 5.566, -11.477], [-3.822, 6.122, -11.469], [1.924, 4.902, -11.16], [-2.031, 6.008, -9.584], [-9.679, 9.812, -9.452], [-6.106, 6.02, -9.448], [2.03, 4.042, -8.781], [-6.02, 8.174, -8.587], [-2.07, 3.916, -8.484], [-9.956, 7.72, -8.52], [-2.004, 7.994, -8.253], [-11.913, 8.045, -7.141], [-0.029, 4.012, -7.196], [-7.98, 8.007, -7.098], [-4.174, 8.033, -7.032], [-3.9, 4.022, -6.938], [0.008, 2.022, -5.721], [-8.015, 6.028, -5.634], [-8.029, 10.042, -5.693], [0.021, 5.955, -5.662], [-4.016, 6.044, -5.613], [-6.011, 10.018, -4.25], [-2.004, 6.011, -4.25], [-6.011, 6.011, -4.25], [2.004, 2.004, -4.25], [-2.004, 2.004, -4.25], [-10.018, 8.014, -2.834], [-2.004, 8.014, -2.834], [-6.011, 8.014, -2.834], [2.004, 4.007, -2.834], [-2.004, 4.007, -2.834], [-4.007, 8.014, -1.417], [0.0, 4.007, -1.417], [-4.007, 4.007, -1.417], [-8.014, 8.014, -1.417], [0.0, 0.0, -1.417], [-8.014, 6.011, 0.0], [0.0, 6.011, 0.0], [-4.007, 6.011, 0.0], [-8.014, 10.018, 0.0], [0.0, 2.004, 0.0], [-2.004, 6.011, 1.417], [2.004, 2.004, 1.417], [-2.004, 2.004, 1.417], [-6.011, 6.011, 1.417], [-6.011, 10.018, 1.417], [-2.004, 8.014, 2.834], [2.004, 4.007, 2.834], [-2.004, 4.007, 2.834], [-6.011, 8.014, 2.834], [-10.018, 8.014, 2.834], [0.0, 4.007, 4.25], [-8.014, 8.014, 4.25], [0.0, 0.0, 4.25], [-4.007, 4.007, 4.25], [-4.007, 8.014, 4.25], [-0.038, 6.012, 5.642], [-7.97, 10.0, 5.673], [-0.002, 2.005, 5.639], [-4.054, 6.029, 5.685], [-8.033, 6.009, 5.712], [-2.027, 2.206, 6.99], [-10.007, 9.848, 6.994], [-6.011, 10.022, 7.18], [-2.044, 6.034, 7.105], [-6.049, 5.924, 7.162], [2.013, 4.022, 8.25], [-5.774, 3.97, 8.54], [-2.202, 4.039, 8.559], [-9.848, 8.004, 8.567], [-6.095, 8.026, 8.747], [-0.051, 4.071, 9.388], [-3.854, 7.925, 9.551], [-7.982, 12.076, 9.45], [-6.59, 8.168, 11.229], [-7.58, 5.71, 11.509], [-9.004, 9.251, 11.775], [-0.206, 0.411, 11.84], [-4.014, 6.368, 11.674], [0.233, 3.698, 11.758], [-4.63, 3.073, 11.815], [-4.872, 8.444, 13.45], [-5.738, 5.583, 13.458], [-7.246, 9.989, 13.563], [-8.055, 7.284, 13.538], [2.176, 3.466, 13.583], [-0.942, 2.324, 13.618], [-10.537, 8.703, 13.744], [-3.181, 4.085, 13.659], [-2.434, 6.838, 13.63], [-0.069, 5.292, 13.717], [-6.46, 7.813, 15.846], [-7.278, 5.041, 15.827], [-9.68, 6.578, 15.918], [-8.876, 9.351, 15.94], [0.678, 2.913, 15.91], [-0.141, 0.086, 15.964], [-4.086, 6.267, 15.874], [-4.856, 3.492, 15.911], [-2.474, 1.779, 15.964], [-1.673, 4.642, 15.929], [-0.88, 2.336, 18.155], [2.301, 3.499, 18.178], [-3.239, 4.053, 18.129], [-0.065, 5.207, 18.132], [-5.663, 5.665, 18.144], [-2.46, 6.883, 18.138], [-8.08, 7.179, 18.2], [-4.874, 8.425, 18.125], [-10.507, 8.714, 18.226], [-7.286, 9.947, 18.207], [-2.407, 1.798, 20.386], [0.764, 2.955, 20.426], [-4.844, 3.43, 20.375], [-1.615, 4.621, 20.35], [-7.262, 5.008, 20.493], [-4.048, 6.238, 20.42], [-9.691, 6.556, 20.523], [-6.495, 7.789, 20.502], [-0.064, 0.122, 20.508], [-8.909, 9.344, 20.509]]}}, {"contact_face": "(211)", "contact_strains_percent": [4.4, -4.1], "area_angstrom2": 80.3, "formula": "Nb57Se48Zn39", "electron_barrier_eV": 1.19, "hole_barrier_eV": 1.1, "interface_energy_J_per_m2": 0.3, "rough_electron_barriers_at_the_semiconductors_upper_and_lower_faces_from_the_field_in_its_middle_eV": [1.02, 1.37], "k_mesh": [4, 4, 1], "largest_force_eV_per_angstrom": 0.096, "relaxation_settled": true, "thickest_mixed_layer_angstrom": 0.7, "contact_atoms": 57, "contact_atoms_over_3.6_angstrom_from_the_semiconductors": 31, "structure_from_the_learned_potential": {"lattice_angstrom": [[4.007, 8.015, 0.0], [-8.015, 4.007, 0.0], [-0.898, -0.904, 38.383]], "species": ["Nb", "Nb", "Nb", "Nb", "Nb", "Nb", "Nb", "Nb", "Nb", "Nb", "Nb", "Nb", "Se", "Zn", "Nb", "Nb", "Nb", "Nb", "Se", "Se", "Se", "Se", "Se", "Se", "Zn", "Zn", "Zn", "Zn", "Se", "Se", "Se", "Se", "Se", "Zn", "Zn", "Zn", "Zn", "Zn", "Se", "Se", "Se", "Se", "Se", "Zn", "Zn", "Zn", "Zn", "Zn", "Se", "Se", "Se", "Se", "Se", "Zn", "Zn", "Zn", "Zn", "Zn", "Se", "Se", "Se", "Se", "Se", "Zn", "Zn", "Zn", "Zn", "Zn", "Se", "Se", "Se", "Se", "Se", "Zn", "Zn", "Zn", "Zn", "Zn", "Se", "Se", "Se", "Se", "Se", "Zn", "Zn", "Zn", "Zn", "Zn", "Se", "Se", "Se", "Se", "Se", "Zn", "Zn", "Zn", "Zn", "Se", "Se", "Se", "Se", "Se", "Nb", "Nb", "Nb", "Nb", "Nb", "Se", "Nb", "Nb", "Nb", "Nb", "Nb", "Nb", "Nb", "Nb", "Nb", "Nb", "Nb", "Nb", "Nb", "Nb", "Nb", "Nb", "Nb", "Nb", "Nb", "Nb", "Nb", "Nb", "Nb", "Nb", "Nb", "Nb", "Nb", "Nb", "Nb", "Nb", "Nb", "Nb", "Nb", "Nb", "Nb", "Nb"], "cartesian_positions_angstrom": [[-2.389, 4.0, -15.962], [-5.032, 8.742, -15.888], [0.27, 9.34, -15.838], [-1.046, 6.696, -15.854], [-3.72, 11.4, -15.779], [-6.413, 6.042, -15.688], [0.568, 4.856, -14.567], [-2.123, 9.524, -14.488], [1.864, 7.564, -14.444], [-4.782, 4.172, -14.422], [-3.508, 6.83, -14.584], [-0.846, 2.238, -14.317], [-1.867, 4.968, -13.592], [-3.474, 1.906, -13.317], [-4.533, 9.698, -13.198], [-7.271, 4.314, -13.091], [-5.901, 7.086, -13.068], [-0.71, 7.402, -13.095], [-3.102, 7.852, -12.249], [1.143, 5.831, -12.17], [-4.952, 4.894, -11.9], [-0.164, 2.372, -11.65], [-0.026, 9.262, -11.114], [-3.772, 10.815, -10.973], [-6.205, 5.927, -9.946], [-2.073, 1.974, -9.757], [2.256, 6.08, -9.732], [-1.9, 9.98, -9.62], [-2.017, 4.098, -8.699], [-5.986, 7.978, -8.602], [-2.037, 7.868, -8.544], [-5.956, 4.082, -8.378], [1.982, 8.004, -8.345], [-0.11, 4.008, -7.205], [-3.928, 7.988, -7.099], [-3.831, 4.034, -7.092], [-0.153, 8.013, -7.045], [-7.99, 4.012, -6.985], [-0.001, 10.039, -5.665], [-4.002, 6.015, -5.652], [-4.013, 9.986, -5.659], [0.003, 2.054, -5.677], [-0.002, 5.967, -5.688], [2.004, 6.011, -4.25], [-2.004, 2.004, -4.25], [-2.004, 6.011, -4.25], [-2.004, 10.018, -4.25], [-6.011, 6.011, -4.25], [2.004, 8.014, -2.834], [-2.004, 4.007, -2.834], [-2.004, 8.014, -2.834], [-6.011, 4.007, -2.834], [-6.011, 8.014, -2.834], [-4.007, 8.014, -1.417], [0.0, 0.0, -1.417], [0.0, 4.007, -1.417], [0.0, 8.014, -1.417], [-4.007, 4.007, -1.417], [-4.007, 10.018, 0.0], [0.0, 2.004, 0.0], [0.0, 6.011, 0.0], [0.0, 10.018, 0.0], [-4.007, 6.011, 0.0], [-2.004, 6.011, 1.417], [-2.004, 10.018, 1.417], [-6.011, 6.011, 1.417], [2.004, 6.011, 1.417], [-2.004, 2.004, 1.417], [-2.004, 8.014, 2.834], [-6.011, 4.007, 2.834], [-6.011, 8.014, 2.834], [2.004, 8.014, 2.834], [-2.004, 4.007, 2.834], [0.0, 4.007, 4.25], [0.0, 8.014, 4.25], [-4.007, 4.007, 4.25], [-4.007, 8.014, 4.25], [0.0, 0.0, 4.25], [-0.015, 6.024, 5.657], [0.035, 10.015, 5.676], [-3.996, 6.017, 5.696], [-4.034, 10.016, 5.68], [-0.018, 1.986, 5.675], [-2.0, 9.899, 7.023], [-6.027, 6.032, 7.054], [1.967, 6.098, 7.093], [-1.991, 1.929, 7.143], [-1.976, 6.085, 7.123], [-5.864, 3.94, 8.442], [1.731, 4.044, 8.481], [-1.833, 4.013, 8.489], [-1.894, 8.051, 8.586], [1.86, 7.997, 8.64], [-4.102, 7.802, 9.24], [0.028, 0.092, 9.44], [-3.81, 3.999, 9.808], [-0.128, 4.121, 10.43], [-4.253, 6.119, 11.028], [-3.166, 2.49, 11.735], [0.08, 0.89, 11.759], [-5.256, 9.362, 12.007], [-1.039, 7.283, 12.045], [0.407, 5.44, 12.939], [1.672, 8.117, 12.885], [-0.889, 2.996, 12.955], [-3.439, 7.723, 13.018], [-4.999, 4.793, 13.075], [-2.194, 10.311, 13.517], [-3.419, 2.959, 14.319], [-7.376, 4.935, 14.33], [-4.719, 10.32, 14.387], [-6.025, 7.601, 14.318], [-2.048, 5.617, 14.32], [-0.675, 8.299, 14.43], [-1.796, 1.11, 15.546], [-0.454, 3.774, 15.645], [0.878, 6.413, 15.693], [-4.46, 5.795, 15.623], [-3.123, 8.478, 15.73], [-5.787, 3.164, 15.917], [-6.894, 5.93, 17.08], [-2.89, 3.93, 17.072], [-4.251, 11.295, 17.127], [-0.184, 9.26, 17.13], [-5.568, 8.603, 17.049], [-1.541, 6.581, 17.054], [-5.325, 4.09, 18.543], [-1.314, 2.039, 18.423], [-2.666, 9.402, 18.469], [1.359, 7.381, 18.455], [-3.989, 6.728, 18.425], [0.015, 4.708, 18.409], [-3.753, 2.142, 19.767], [-7.79, 4.199, 19.855], [-1.088, 7.506, 19.769], [-5.092, 9.542, 19.827], [-2.409, 4.851, 19.785], [-6.43, 6.871, 19.788], [1.815, 8.35, 21.231], [-2.181, 10.335, 21.209], [0.492, 5.674, 21.182], [-3.51, 7.669, 21.177], [-0.844, 2.96, 21.153], [-4.886, 4.978, 21.144]]}, "structure_relaxed_in_r2scan": {"lattice_angstrom": [[4.007, 8.015, 0.0], [-8.015, 4.007, 0.0], [-0.901, -0.971, 38.328]], "species": ["Nb", "Nb", "Nb", "Nb", "Nb", "Nb", "Nb", "Nb", "Nb", "Nb", "Nb", "Nb", "Se", "Zn", "Nb", "Nb", "Nb", "Nb", "Se", "Se", "Se", "Se", "Se", "Se", "Zn", "Zn", "Zn", "Zn", "Se", "Se", "Se", "Se", "Se", "Zn", "Zn", "Zn", "Zn", "Zn", "Se", "Se", "Se", "Se", "Se", "Zn", "Zn", "Zn", "Zn", "Zn", "Se", "Se", "Se", "Se", "Se", "Zn", "Zn", "Zn", "Zn", "Zn", "Se", "Se", "Se", "Se", "Se", "Zn", "Zn", "Zn", "Zn", "Zn", "Se", "Se", "Se", "Se", "Se", "Zn", "Zn", "Zn", "Zn", "Zn", "Se", "Se", "Se", "Se", "Se", "Zn", "Zn", "Zn", "Zn", "Zn", "Se", "Se", "Se", "Se", "Se", "Zn", "Zn", "Zn", "Zn", "Se", "Se", "Se", "Se", "Se", "Nb", "Nb", "Nb", "Nb", "Nb", "Se", "Nb", "Nb", "Nb", "Nb", "Nb", "Nb", "Nb", "Nb", "Nb", "Nb", "Nb", "Nb", "Nb", "Nb", "Nb", "Nb", "Nb", "Nb", "Nb", "Nb", "Nb", "Nb", "Nb", "Nb", "Nb", "Nb", "Nb", "Nb", "Nb", "Nb", "Nb", "Nb", "Nb", "Nb", "Nb", "Nb"], "cartesian_positions_angstrom": [[-2.439, 3.968, -15.938], [-5.056, 8.755, -15.884], [0.239, 9.336, -15.81], [-1.076, 6.697, -15.85], [-3.762, 11.379, -15.787], [-6.437, 6.049, -15.711], [0.568, 4.889, -14.576], [-2.147, 9.521, -14.45], [1.836, 7.567, -14.398], [-4.831, 4.185, -14.458], [-3.517, 6.878, -14.606], [-0.84, 2.204, -14.359], [-1.874, 5.014, -13.607], [-3.444, 1.993, -13.314], [-4.552, 9.721, -13.182], [-7.296, 4.286, -13.08], [-5.91, 7.1, -13.028], [-0.723, 7.451, -13.081], [-3.175, 7.829, -12.213], [1.118, 5.801, -12.131], [-4.97, 4.859, -11.923], [-0.184, 2.365, -11.7], [0.001, 9.262, -11.124], [-3.776, 10.815, -10.948], [-6.194, 5.902, -9.949], [-2.09, 1.947, -9.728], [2.245, 6.083, -9.728], [-1.889, 9.955, -9.646], [-2.007, 4.097, -8.714], [-5.99, 7.959, -8.62], [-2.025, 7.852, -8.538], [-5.942, 4.061, -8.375], [1.988, 7.996, -8.304], [-0.109, 3.999, -7.21], [-3.929, 7.981, -7.109], [-3.813, 4.031, -7.096], [-0.163, 8.007, -7.025], [-7.967, 4.004, -6.969], [0.001, 10.041, -5.66], [-3.999, 6.01, -5.651], [-4.011, 9.974, -5.654], [0.006, 2.052, -5.67], [-0.003, 5.958, -5.681], [2.004, 6.011, -4.25], [-2.004, 2.004, -4.25], [-2.004, 6.011, -4.25], [-2.004, 10.018, -4.25], [-6.011, 6.011, -4.25], [2.004, 8.014, -2.834], [-2.004, 4.007, -2.834], [-2.004, 8.014, -2.834], [-6.011, 4.007, -2.834], [-6.011, 8.014, -2.834], [-4.007, 8.014, -1.417], [0.0, 0.0, -1.417], [0.0, 4.007, -1.417], [0.0, 8.014, -1.417], [-4.007, 4.007, -1.417], [-4.007, 10.018, 0.0], [0.0, 2.004, 0.0], [0.0, 6.011, 0.0], [0.0, 10.018, 0.0], [-4.007, 6.011, 0.0], [-2.004, 6.011, 1.417], [-2.004, 10.018, 1.417], [-6.011, 6.011, 1.417], [2.004, 6.011, 1.417], [-2.004, 2.004, 1.417], [-2.004, 8.014, 2.834], [-6.011, 4.007, 2.834], [-6.011, 8.014, 2.834], [2.004, 8.014, 2.834], [-2.004, 4.007, 2.834], [0.0, 4.007, 4.25], [0.0, 8.014, 4.25], [-4.007, 4.007, 4.25], [-4.007, 8.014, 4.25], [0.0, 0.0, 4.25], [-0.015, 6.026, 5.649], [0.038, 10.018, 5.667], [-3.992, 6.019, 5.694], [-4.037, 10.021, 5.677], [-0.019, 1.988, 5.673], [-1.998, 9.903, 7.013], [-6.028, 6.049, 7.054], [1.962, 6.112, 7.094], [-1.996, 1.944, 7.152], [-1.972, 6.087, 7.126], [-5.851, 3.946, 8.444], [1.731, 4.064, 8.484], [-1.83, 4.025, 8.516], [-1.872, 8.062, 8.572], [1.858, 8.011, 8.64], [-4.083, 7.841, 9.211], [0.035, 0.119, 9.42], [-3.798, 4.069, 9.854], [-0.118, 4.117, 10.444], [-4.332, 6.164, 10.988], [-3.134, 2.48, 11.748], [0.066, 0.908, 11.743], [-5.274, 9.438, 12.013], [-1.049, 7.264, 12.056], [0.384, 5.405, 12.954], [1.675, 8.084, 12.787], [-0.863, 3.01, 12.967], [-3.477, 7.689, 13.048], [-4.919, 4.933, 13.149], [-2.208, 10.302, 13.483], [-3.375, 2.967, 14.33], [-7.377, 4.952, 14.32], [-4.73, 10.32, 14.436], [-6.023, 7.605, 14.299], [-2.04, 5.62, 14.313], [-0.656, 8.294, 14.45], [-1.777, 1.119, 15.587], [-0.42, 3.794, 15.67], [0.877, 6.421, 15.702], [-4.454, 5.804, 15.68], [-3.108, 8.471, 15.726], [-5.763, 3.17, 15.873], [-6.906, 5.909, 17.056], [-2.877, 3.902, 17.06], [-4.242, 11.284, 17.116], [-0.176, 9.249, 17.131], [-5.575, 8.607, 17.045], [-1.524, 6.559, 17.041], [-5.333, 4.058, 18.489], [-1.321, 2.012, 18.417], [-2.677, 9.375, 18.435], [1.365, 7.358, 18.448], [-4.002, 6.69, 18.4], [0.004, 4.681, 18.414], [-3.767, 2.113, 19.756], [-7.799, 4.162, 19.808], [-1.099, 7.478, 19.748], [-5.099, 9.508, 19.786], [-2.422, 4.814, 19.756], [-6.455, 6.824, 19.75], [1.798, 8.294, 21.191], [-2.206, 10.282, 21.158], [0.474, 5.62, 21.149], [-3.534, 7.627, 21.142], [-0.861, 2.9, 21.111], [-4.918, 4.924, 21.087]]}}, {"contact_face": "(110)", "contact_strains_percent": [5.1, -0.9], "area_angstrom2": 48.2, "formula": "Nb36Se28Zn23", "electron_barrier_eV": 0.8, "hole_barrier_eV": 1.49, "interface_energy_J_per_m2": 0.37, "rough_electron_barriers_at_the_semiconductors_upper_and_lower_faces_from_the_field_in_its_middle_eV": [1.61, -0.01], "k_mesh": [6, 4, 1], "largest_force_eV_per_angstrom": 0.103, "relaxation_settled": true, "thickest_mixed_layer_angstrom": 0.0, "contact_atoms": 36, "contact_atoms_over_3.6_angstrom_from_the_semiconductors": 24, "structure_from_the_learned_potential": {"lattice_angstrom": [[4.007, 4.007, 0.0], [-8.015, 4.007, 0.0], [-0.337, -1.675, 38.402]], "species": ["Nb", "Nb", "Nb", "Nb", "Nb", "Nb", "Nb", "Nb", "Nb", "Nb", "Nb", "Nb", "Se", "Se", "Se", "Zn", "Zn", "Zn", "Se", "Se", "Se", "Zn", "Zn", "Zn", "Se", "Se", "Se", "Zn", "Zn", "Zn", "Se", "Se", "Se", "Zn", "Zn", "Zn", "Se", "Se", "Se", "Zn", "Zn", "Zn", "Se", "Se", "Se", "Zn", "Zn", "Zn", "Se", "Se", "Se", "Zn", "Zn", "Zn", "Se", "Se", "Se", "Zn", "Zn", "Se", "Se", "Se", "Se", "Nb", "Nb", "Nb", "Nb", "Nb", "Nb", "Nb", "Nb", "Nb", "Nb", "Nb", "Nb", "Nb", "Nb", "Nb", "Nb", "Nb", "Nb", "Nb", "Nb", "Nb", "Nb", "Nb", "Nb"], "cartesian_positions_angstrom": [[2.632, 4.679, -15.671], [-6.656, 3.327, -15.676], [-4.662, 5.369, -15.67], [0.639, 2.638, -15.671], [-4.015, 2.001, -15.652], [-2.011, 4.003, -15.633], [2.973, 3.031, -13.499], [-6.996, 4.973, -13.508], [-1.789, 2.285, -13.398], [-2.228, 5.723, -13.402], [0.292, 4.265, -13.335], [-4.31, 3.746, -13.333], [-4.009, 2.0, -11.395], [-4.1, 5.687, -11.399], [0.099, 2.322, -11.404], [-2.065, 5.985, -9.925], [-1.943, 2.034, -9.93], [-6.01, 6.014, -9.809], [-6.045, 3.971, -8.531], [2.041, 4.048, -8.532], [-2.002, 4.008, -8.519], [0.013, 4.019, -7.092], [-4.016, 3.998, -7.091], [-8.013, 4.009, -7.049], [-4.013, 5.998, -5.695], [0.006, 2.018, -5.695], [0.0, 6.011, -5.696], [-2.004, 2.004, -4.25], [-2.004, 6.011, -4.25], [2.004, 2.004, -4.25], [-2.004, 4.007, -2.834], [-6.011, 4.007, -2.834], [2.004, 4.007, -2.834], [0.0, 0.0, -1.417], [0.0, 4.007, -1.417], [-4.007, 4.007, -1.417], [0.0, 2.004, 0.0], [0.0, 6.011, 0.0], [-4.007, 6.011, 0.0], [-2.004, 6.011, 1.417], [2.004, 2.004, 1.417], [-2.004, 2.004, 1.417], [-6.011, 4.007, 2.834], [2.004, 4.007, 2.834], [-2.004, 4.007, 2.834], [0.0, 4.007, 4.25], [-4.007, 4.007, 4.25], [-8.014, 4.007, 4.25], [0.03, 6.004, 5.659], [-4.043, 6.011, 5.644], [0.003, 2.01, 5.675], [-2.013, 6.094, 6.996], [-1.984, 1.895, 7.117], [2.0, 2.044, 7.153], [-6.172, 3.99, 8.446], [-2.011, 4.039, 8.453], [2.157, 4.011, 8.636], [-4.12, 3.908, 9.553], [0.056, 4.071, 9.658], [-3.893, 2.063, 11.467], [-4.82, 5.384, 11.562], [-0.189, 2.616, 11.72], [-3.086, 7.487, 11.74], [-4.982, 3.602, 13.439], [2.304, 2.97, 13.468], [-2.264, 2.381, 13.518], [-0.306, 4.407, 13.536], [-3.005, 5.63, 13.576], [0.286, 0.975, 13.648], [-5.364, 5.337, 15.77], [1.994, 4.663, 15.834], [-2.674, 3.998, 15.834], [-0.659, 6.016, 15.839], [-3.35, 7.298, 15.839], [-0.015, 2.692, 15.873], [-3.019, 5.67, 18.12], [-0.34, 4.339, 18.139], [2.321, 2.99, 18.122], [-5.022, 3.668, 18.114], [-2.346, 2.331, 18.127], [0.319, 0.988, 18.133], [-2.672, 4.002, 20.442], [-0.018, 2.653, 20.435], [-5.356, 5.332, 20.416], [-0.672, 6.011, 20.434], [1.983, 4.661, 20.447], [-3.349, 7.338, 20.416]]}, "structure_relaxed_in_r2scan": {"lattice_angstrom": [[4.007, 4.007, 0.0], [-8.015, 4.007, 0.0], [-0.347, -1.676, 38.301]], "species": ["Nb", "Nb", "Nb", "Nb", "Nb", "Nb", "Nb", "Nb", "Nb", "Nb", "Nb", "Nb", "Se", "Se", "Se", "Zn", "Zn", "Zn", "Se", "Se", "Se", "Zn", "Zn", "Zn", "Se", "Se", "Se", "Zn", "Zn", "Zn", "Se", "Se", "Se", "Zn", "Zn", "Zn", "Se", "Se", "Se", "Zn", "Zn", "Zn", "Se", "Se", "Se", "Zn", "Zn", "Zn", "Se", "Se", "Se", "Zn", "Zn", "Zn", "Se", "Se", "Se", "Zn", "Zn", "Se", "Se", "Se", "Se", "Nb", "Nb", "Nb", "Nb", "Nb", "Nb", "Nb", "Nb", "Nb", "Nb", "Nb", "Nb", "Nb", "Nb", "Nb", "Nb", "Nb", "Nb", "Nb", "Nb", "Nb", "Nb", "Nb", "Nb"], "cartesian_positions_angstrom": [[2.639, 4.682, -15.643], [-6.654, 3.329, -15.647], [-4.675, 5.369, -15.638], [0.657, 2.638, -15.633], [-4.016, 2.001, -15.66], [-2.013, 4.001, -15.565], [2.957, 3.024, -13.477], [-6.976, 4.977, -13.476], [-1.786, 2.298, -13.377], [-2.224, 5.704, -13.376], [0.309, 4.277, -13.33], [-4.326, 3.733, -13.334], [-4.009, 2.003, -11.389], [-4.11, 5.661, -11.391], [0.104, 2.349, -11.391], [-2.074, 5.983, -9.976], [-1.935, 2.031, -9.98], [-6.01, 6.011, -9.833], [-6.043, 3.967, -8.533], [2.037, 4.048, -8.534], [-2.003, 4.006, -8.529], [0.008, 4.019, -7.105], [-4.013, 3.995, -7.104], [-8.014, 4.007, -7.06], [-4.013, 5.998, -5.689], [0.005, 2.016, -5.689], [-0.0, 6.011, -5.689], [-2.004, 2.004, -4.25], [-2.004, 6.011, -4.25], [2.004, 2.004, -4.25], [-2.004, 4.007, -2.834], [-6.011, 4.007, -2.834], [2.004, 4.007, -2.834], [0.0, 0.0, -1.417], [0.0, 4.007, -1.417], [-4.007, 4.007, -1.417], [0.0, 2.004, 0.0], [0.0, 6.011, 0.0], [-4.007, 6.011, 0.0], [-2.004, 6.011, 1.417], [2.004, 2.004, 1.417], [-2.004, 2.004, 1.417], [-6.011, 4.007, 2.834], [2.004, 4.007, 2.834], [-2.004, 4.007, 2.834], [0.0, 4.007, 4.25], [-4.007, 4.007, 4.25], [-8.014, 4.007, 4.25], [0.028, 6.005, 5.65], [-4.039, 6.012, 5.636], [0.008, 2.009, 5.664], [-2.012, 6.106, 6.998], [-1.986, 1.887, 7.11], [2.004, 2.043, 7.159], [-6.169, 3.994, 8.458], [-2.012, 4.04, 8.436], [2.162, 4.01, 8.622], [-4.108, 3.89, 9.571], [0.056, 4.052, 9.656], [-3.889, 2.053, 11.453], [-4.822, 5.374, 11.599], [-0.204, 2.618, 11.702], [-3.112, 7.466, 11.762], [-4.956, 3.577, 13.494], [2.296, 2.983, 13.502], [-2.273, 2.399, 13.504], [-0.311, 4.41, 13.533], [-2.952, 5.59, 13.615], [0.26, 0.989, 13.668], [-5.352, 5.345, 15.79], [1.995, 4.675, 15.834], [-2.661, 3.991, 15.854], [-0.659, 6.003, 15.863], [-3.329, 7.306, 15.861], [-0.014, 2.7, 15.887], [-3.012, 5.668, 18.091], [-0.341, 4.336, 18.111], [2.324, 2.996, 18.098], [-5.026, 3.683, 18.115], [-2.35, 2.336, 18.116], [0.324, 0.99, 18.122], [-2.681, 3.989, 20.407], [-0.019, 2.659, 20.39], [-5.364, 5.349, 20.374], [-0.694, 6.007, 20.389], [1.98, 4.671, 20.427], [-3.351, 7.334, 20.376]]}}, {"contact_face": "(211)", "contact_strains_percent": [4.0, -0.9], "area_angstrom2": 96.3, "formula": "Nb66Se57Zn47", "electron_barrier_eV": 1.02, "hole_barrier_eV": 1.27, "interface_energy_J_per_m2": 0.43, "k_mesh": [6, 2, 1], "largest_force_eV_per_angstrom": 0.094, "relaxation_settled": true, "thickest_mixed_layer_angstrom": 0.8, "contact_atoms": 66, "contact_atoms_over_3.6_angstrom_from_the_semiconductors": 36, "structure_from_the_learned_potential": {"lattice_angstrom": [[4.007, 4.007, 0.0], [-12.022, 12.022, 0.0], [4.209, -5.297, 37.532]], "species": ["Nb", "Nb", "Nb", "Nb", "Nb", "Nb", "Nb", "Nb", "Nb", "Nb", "Nb", "Nb", "Nb", "Nb", "Se", "Se", "Nb", "Nb", "Nb", "Nb", "Nb", "Se", "Se", "Se", "Se", "Se", "Zn", "Zn", "Zn", "Zn", "Zn", "Se", "Se", "Se", "Se", "Se", "Se", "Zn", "Zn", "Zn", "Zn", "Zn", "Zn", "Se", "Se", "Se", "Se", "Se", "Se", "Zn", "Zn", "Zn", "Zn", "Zn", "Zn", "Se", "Se", "Se", "Se", "Se", "Se", "Zn", "Zn", "Zn", "Zn", "Zn", "Zn", "Se", "Se", "Se", "Se", "Se", "Se", "Zn", "Zn", "Zn", "Zn", "Zn", "Zn", "Se", "Se", "Se", "Se", "Se", "Se", "Zn", "Zn", "Zn", "Zn", "Zn", "Zn", "Se", "Se", "Se", "Se", "Se", "Se", "Zn", "Zn", "Zn", "Zn", "Zn", "Zn", "Se", "Se", "Se", "Se", "Se", "Se", "Zn", "Zn", "Zn", "Zn", "Zn", "Zn", "Se", "Se", "Se", "Se", "Se", "Se", "Nb", "Nb", "Nb", "Nb", "Nb", "Se", "Se", "Nb", "Nb", "Nb", "Nb", "Nb", "Nb", "Nb", "Nb", "Nb", "Nb", "Nb", "Nb", "Nb", "Nb", "Nb", "Nb", "Nb", "Nb", "Nb", "Nb", "Nb", "Nb", "Nb", "Nb", "Nb", "Nb", "Nb", "Nb", "Nb", "Nb", "Nb", "Nb", "Nb", "Nb", "Nb", "Nb", "Nb", "Nb", "Nb", "Nb", "Nb", "Nb"], "cartesian_positions_angstrom": [[-4.098, 8.545, -15.414], [-1.106, 8.01, -15.232], [-5.852, 13.579, -15.226], [0.516, 2.707, -15.146], [-2.252, 3.363, -15.151], [-8.684, 14.168, -15.167], [-7.02, 9.016, -15.199], [-5.561, 6.549, -14.067], [-7.351, 11.419, -14.0], [0.053, 5.307, -13.877], [-10.184, 11.945, -13.891], [2.981, 4.645, -13.786], [-4.486, 10.827, -13.911], [-2.821, 5.982, -13.807], [-2.81, 8.56, -13.213], [0.26, 7.747, -12.861], [1.519, 2.423, -12.564], [-1.254, 3.166, -12.561], [-9.072, 9.14, -12.566], [-6.236, 9.033, -12.474], [-7.773, 13.824, -12.397], [-11.566, 12.327, -11.632], [1.018, 4.753, -11.572], [-4.736, 6.895, -11.635], [-7.822, 11.08, -11.42], [-4.291, 10.933, -11.268], [-9.344, 13.82, -10.019], [-6.401, 13.98, -9.974], [-2.173, 10.112, -9.832], [-6.08, 10.195, -9.666], [1.887, 5.788, -9.357], [-1.982, 4.022, -8.826], [-2.046, 7.994, -8.768], [-9.991, 11.956, -8.464], [-6.043, 8.13, -8.431], [2.061, 3.699, -8.348], [-6.022, 12.148, -8.295], [-0.062, 8.062, -7.308], [-0.138, 3.982, -7.145], [-3.869, 8.023, -7.165], [-11.959, 12.031, -6.996], [-8.057, 12.004, -6.985], [-7.986, 8.027, -6.962], [-8.015, 10.024, -5.6], [-8.012, 14.023, -5.617], [-3.995, 6.0, -5.743], [-3.999, 9.988, -5.662], [-0.015, 2.026, -5.659], [-0.012, 6.038, -5.776], [-2.004, 10.018, -4.25], [-6.011, 10.018, -4.25], [2.004, 6.011, -4.25], [-2.004, 6.011, -4.25], [-6.011, 14.025, -4.25], [2.004, 2.004, -4.25], [-6.011, 8.014, -2.834], [-6.011, 12.022, -2.834], [-2.004, 4.007, -2.834], [-2.004, 8.014, -2.834], [-10.018, 12.022, -2.834], [2.004, 4.007, -2.834], [0.0, 8.014, -1.417], [-4.007, 8.014, -1.417], [4.007, 4.007, -1.417], [0.0, 4.007, -1.417], [-4.007, 12.022, -1.417], [-8.014, 12.022, -1.417], [-4.007, 6.011, 0.0], [-4.007, 10.018, 0.0], [0.0, 2.004, 0.0], [0.0, 6.011, 0.0], [-8.014, 10.018, 0.0], [-8.014, 14.025, 0.0], [2.004, 6.011, 1.417], [-2.004, 6.011, 1.417], [-6.011, 14.025, 1.417], [2.004, 2.004, 1.417], [-2.004, 10.018, 1.417], [-6.011, 10.018, 1.417], [-2.004, 4.007, 2.834], [-2.004, 8.014, 2.834], [-10.018, 12.022, 2.834], [2.004, 4.007, 2.834], [-6.011, 8.014, 2.834], [-6.011, 12.022, 2.834], [4.007, 4.007, 4.25], [0.0, 4.007, 4.25], [-4.007, 12.022, 4.25], [-8.014, 12.022, 4.25], [0.0, 8.014, 4.25], [-4.007, 8.014, 4.25], [0.07, 1.986, 5.648], [0.023, 6.007, 5.638], [-8.026, 10.02, 5.703], [-8.028, 14.023, 5.744], [-4.03, 6.028, 5.638], [-4.076, 10.021, 5.678], [-6.054, 6.059, 7.008], [2.077, 5.991, 7.004], [-2.006, 5.97, 7.012], [-10.014, 10.094, 7.149], [-6.052, 10.004, 7.148], [1.968, 1.974, 7.202], [-1.884, 8.05, 8.353], [-1.974, 3.962, 8.389], [-5.898, 12.025, 8.567], [1.88, 4.093, 8.539], [-6.113, 7.975, 8.58], [-9.904, 12.009, 8.693], [-3.932, 7.519, 9.381], [-8.043, 15.706, 9.645], [-0.191, 4.904, 9.904], [0.054, 7.359, 9.976], [-4.08, 11.689, 10.356], [-7.372, 12.16, 10.504], [-3.411, 5.672, 10.828], [-9.044, 14.427, 11.448], [-1.068, 3.525, 11.876], [-9.156, 10.04, 12.0], [-5.816, 9.189, 12.025], [-2.481, 8.594, 12.104], [-1.304, 6.034, 12.596], [-5.744, 11.7, 12.817], [-6.971, 7.062, 12.937], [-8.554, 12.334, 12.95], [-4.148, 6.599, 13.07], [-11.307, 12.764, 13.327], [1.217, 5.391, 13.292], [-9.044, 14.826, 14.119], [-2.687, 3.892, 14.099], [-7.447, 9.622, 14.147], [0.107, 3.265, 14.182], [-4.477, 9.057, 14.279], [-6.31, 14.255, 14.343], [-1.51, 8.455, 14.431], [-4.882, 11.509, 15.518], [-7.705, 12.107, 15.567], [-0.283, 5.796, 15.53], [2.618, 5.213, 15.531], [-3.082, 6.364, 15.585], [-6.007, 6.981, 15.61], [-10.485, 12.723, 15.753], [-0.588, 8.247, 16.973], [-1.747, 3.653, 16.818], [-3.506, 8.839, 16.986], [-9.219, 9.993, 16.944], [-6.386, 9.414, 16.928], [-8.05, 14.594, 16.966], [1.134, 3.138, 16.886], [-2.177, 6.126, 18.232], [0.716, 5.565, 18.205], [-5.06, 6.724, 18.291], [-6.711, 11.859, 18.288], [-3.905, 11.29, 18.275], [-9.531, 12.437, 18.389], [-0.389, 0.989, 18.28], [-3.716, 3.992, 19.568], [-0.85, 3.442, 19.476], [-2.586, 8.578, 19.613], [-8.247, 9.711, 19.64], [-5.434, 9.156, 19.651], [-7.067, 14.31, 19.686], [2.075, 2.877, 19.583], [-1.277, 5.858, 20.892], [1.637, 5.328, 20.843], [-4.135, 6.423, 20.91], [-5.785, 11.597, 21.012], [-6.975, 6.994, 20.99], [-8.608, 12.212, 21.004], [0.582, 0.762, 21.008]]}, "structure_relaxed_in_r2scan": {"lattice_angstrom": [[4.007, 4.007, 0.0], [-12.022, 12.022, 0.0], [4.014, -5.389, 37.431]], "species": ["Nb", "Nb", "Nb", "Nb", "Nb", "Nb", "Nb", "Nb", "Nb", "Nb", "Nb", "Nb", "Nb", "Nb", "Se", "Se", "Nb", "Nb", "Nb", "Nb", "Nb", "Se", "Se", "Se", "Se", "Se", "Zn", "Zn", "Zn", "Zn", "Zn", "Se", "Se", "Se", "Se", "Se", "Se", "Zn", "Zn", "Zn", "Zn", "Zn", "Zn", "Se", "Se", "Se", "Se", "Se", "Se", "Zn", "Zn", "Zn", "Zn", "Zn", "Zn", "Se", "Se", "Se", "Se", "Se", "Se", "Zn", "Zn", "Zn", "Zn", "Zn", "Zn", "Se", "Se", "Se", "Se", "Se", "Se", "Zn", "Zn", "Zn", "Zn", "Zn", "Zn", "Se", "Se", "Se", "Se", "Se", "Se", "Zn", "Zn", "Zn", "Zn", "Zn", "Zn", "Se", "Se", "Se", "Se", "Se", "Se", "Zn", "Zn", "Zn", "Zn", "Zn", "Zn", "Se", "Se", "Se", "Se", "Se", "Se", "Zn", "Zn", "Zn", "Zn", "Zn", "Zn", "Se", "Se", "Se", "Se", "Se", "Se", "Nb", "Nb", "Nb", "Nb", "Nb", "Se", "Se", "Nb", "Nb", "Nb", "Nb", "Nb", "Nb", "Nb", "Nb", "Nb", "Nb", "Nb", "Nb", "Nb", "Nb", "Nb", "Nb", "Nb", "Nb", "Nb", "Nb", "Nb", "Nb", "Nb", "Nb", "Nb", "Nb", "Nb", "Nb", "Nb", "Nb", "Nb", "Nb", "Nb", "Nb", "Nb", "Nb", "Nb", "Nb", "Nb", "Nb", "Nb", "Nb"], "cartesian_positions_angstrom": [[-4.035, 8.541, -15.418], [-1.01, 7.995, -15.257], [-5.825, 13.58, -15.21], [0.602, 2.696, -15.186], [-2.138, 3.341, -15.206], [-8.652, 14.179, -15.164], [-6.966, 9.024, -15.231], [-5.519, 6.558, -14.072], [-7.354, 11.338, -14.028], [0.164, 5.303, -13.881], [-10.167, 11.922, -13.899], [3.059, 4.613, -13.766], [-4.446, 10.821, -13.966], [-2.674, 5.947, -13.867], [-2.681, 8.48, -13.228], [0.387, 7.73, -12.917], [1.533, 2.373, -12.53], [-1.147, 3.23, -12.57], [-9.134, 9.098, -12.563], [-6.291, 9.045, -12.443], [-7.843, 13.768, -12.381], [-11.495, 12.236, -11.615], [1.084, 4.69, -11.56], [-4.757, 6.956, -11.646], [-7.925, 11.096, -11.455], [-4.351, 10.825, -11.316], [-9.406, 13.852, -9.972], [-6.38, 13.975, -9.996], [-2.192, 10.116, -9.862], [-6.134, 10.235, -9.68], [1.88, 5.776, -9.332], [-1.996, 4.019, -8.791], [-2.047, 8.005, -8.764], [-9.991, 11.947, -8.456], [-6.078, 8.147, -8.464], [2.049, 3.699, -8.3], [-6.047, 12.166, -8.295], [-0.072, 8.068, -7.296], [-0.167, 3.982, -7.114], [-3.883, 8.035, -7.18], [-11.947, 12.03, -6.986], [-8.073, 12.008, -6.973], [-8.003, 8.031, -6.969], [-8.014, 10.023, -5.592], [-8.012, 14.024, -5.602], [-4.0, 6.013, -5.744], [-4.002, 9.992, -5.665], [-0.015, 2.022, -5.642], [-0.02, 6.046, -5.76], [-2.004, 10.018, -4.25], [-6.011, 10.018, -4.25], [2.004, 6.011, -4.25], [-2.004, 6.011, -4.25], [-6.011, 14.025, -4.25], [2.004, 2.004, -4.25], [-6.011, 8.014, -2.834], [-6.011, 12.022, -2.834], [-2.004, 4.007, -2.834], [-2.004, 8.014, -2.834], [-10.018, 12.022, -2.834], [2.004, 4.007, -2.834], [0.0, 8.014, -1.417], [-4.007, 8.014, -1.417], [4.007, 4.007, -1.417], [0.0, 4.007, -1.417], [-4.007, 12.022, -1.417], [-8.014, 12.022, -1.417], [-4.007, 6.011, 0.0], [-4.007, 10.018, 0.0], [0.0, 2.004, 0.0], [0.0, 6.011, 0.0], [-8.014, 10.018, 0.0], [-8.014, 14.025, 0.0], [2.004, 6.011, 1.417], [-2.004, 6.011, 1.417], [-6.011, 14.025, 1.417], [2.004, 2.004, 1.417], [-2.004, 10.018, 1.417], [-6.011, 10.018, 1.417], [-2.004, 4.007, 2.834], [-2.004, 8.014, 2.834], [-10.018, 12.022, 2.834], [2.004, 4.007, 2.834], [-6.011, 8.014, 2.834], [-6.011, 12.022, 2.834], [4.007, 4.007, 4.25], [0.0, 4.007, 4.25], [-4.007, 12.022, 4.25], [-8.014, 12.022, 4.25], [0.0, 8.014, 4.25], [-4.007, 8.014, 4.25], [0.075, 1.988, 5.644], [0.042, 6.008, 5.63], [-8.014, 10.026, 5.698], [-8.012, 14.027, 5.739], [-4.017, 6.029, 5.632], [-4.069, 10.023, 5.671], [-6.047, 6.071, 6.997], [2.092, 5.99, 7.012], [-1.985, 5.972, 7.004], [-9.995, 10.096, 7.154], [-6.044, 10.04, 7.158], [1.98, 1.985, 7.194], [-1.852, 8.056, 8.337], [-1.955, 3.971, 8.39], [-5.848, 12.042, 8.598], [1.882, 4.1, 8.543], [-6.103, 7.984, 8.572], [-9.881, 12.029, 8.68], [-3.913, 7.522, 9.328], [-8.021, 15.728, 9.635], [-0.19, 4.944, 9.913], [0.067, 7.404, 9.984], [-3.997, 11.675, 10.378], [-7.377, 12.199, 10.467], [-3.392, 5.716, 10.825], [-9.023, 14.453, 11.449], [-1.062, 3.554, 11.891], [-9.138, 10.066, 12.013], [-5.85, 9.23, 12.034], [-2.435, 8.683, 12.148], [-1.353, 6.075, 12.605], [-5.682, 11.714, 12.827], [-6.932, 7.134, 12.995], [-8.496, 12.345, 12.911], [-4.135, 6.548, 13.105], [-11.286, 12.8, 13.272], [1.18, 5.473, 13.322], [-9.014, 14.826, 14.105], [-2.642, 3.913, 14.126], [-7.414, 9.65, 14.208], [0.17, 3.284, 14.156], [-4.472, 9.062, 14.281], [-6.281, 14.279, 14.342], [-1.512, 8.434, 14.523], [-4.874, 11.498, 15.548], [-7.713, 12.091, 15.552], [-0.288, 5.783, 15.57], [2.639, 5.198, 15.552], [-3.091, 6.347, 15.623], [-5.984, 6.984, 15.649], [-10.485, 12.679, 15.718], [-0.572, 8.224, 17.0], [-1.735, 3.594, 16.861], [-3.482, 8.86, 16.977], [-9.246, 9.948, 16.918], [-6.375, 9.41, 16.933], [-8.103, 14.531, 16.933], [1.108, 3.068, 16.875], [-2.198, 6.11, 18.213], [0.67, 5.499, 18.217], [-5.047, 6.714, 18.242], [-6.756, 11.836, 18.221], [-3.913, 11.277, 18.229], [-9.572, 12.373, 18.312], [-0.432, 0.909, 18.255], [-3.812, 3.957, 19.532], [-0.93, 3.37, 19.437], [-2.667, 8.585, 19.59], [-8.274, 9.65, 19.535], [-5.477, 9.152, 19.577], [-7.102, 14.238, 19.59], [1.994, 2.781, 19.503], [-1.403, 5.802, 20.811], [1.514, 5.262, 20.782], [-4.248, 6.372, 20.824], [-5.867, 11.512, 20.923], [-7.063, 6.935, 20.884], [-8.684, 12.121, 20.877], [0.49, 0.688, 20.894]]}}], "notes_on_the_results": {"notes": ["in cells 1, 2, 3 and 4 the two interfaces together are rich in the semiconductor's anions, as the search could choose among a face's endings and add atoms; a real contact with fewer to draw on could have another barrier", "at electron barriers under 0.22 eV the Fermi level is inside r²SCAN's own conduction band, whose electrons may hold the barrier up", "the search could add or remove atoms at the chemical potentials given, as if from a reservoir, and the interface energy includes what that gained; had the two crystals been their only source, with pure elements left over, the same cells would give 1.05 J/m², or less if those elements reacted in turn", "the calculated gap is 0.2 to 0.4 eV narrower than the measured one"]}, "run_times": ["structure search with the learned potential PET-MAD, 7 runs (87 to 170 atoms): 407 to 832 s each on 16 vCPUs (AMD EPYC, Intel Xeon).", "r²SCAN relaxation in our DFT code, 4 runs (87 to 170 atoms): 116 to 635 s each on 16 vCPUs (AMD EPYC).", "r²SCAN single point in our DFT code (145 atoms): 295 s on 60 vCPUs (AMD EPYC).", "r²SCAN single point in our DFT code, 2 runs (144 to 170 atoms): 176 to 178 s each on 60 vCPUs (AMD EPYC).", "r²SCAN single point in our DFT code (87 atoms): 144 s on 16 vCPUs (AMD EPYC)."]}